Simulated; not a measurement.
{"formula": "Sc2Ni2Sn", "space_group": "P4/mbm", "property": "electric field gradients and quadrupole couplings", "method": {"name": "r²SCAN", "program": "our DFT code", "known_error": "In our tests on 74 crystals, 83 quadrupole couplings of various elements lay typically 10% from the measured ones, and within 25% four times in five, though small ones can be far off."}, "notes": ["The gradients are for atoms at rest. Vzz is the tensor's principal value of largest size. A coupling is the size of eQVzz/h, for the isotope's tabulated quadrupole moment Q (Stone, IAEA, INDC(NDS)-0833, 2021).", "Spin–orbit coupling is left out, which can move the gradients at and beside Sn. In our tests it moved some heavy elements' by next to nothing, and Bi's in Bi₂Se₃ by over half.", "The gradient at Ni is less sure than the known error says. In our repeats of gradients over 0.3 × 10²¹ V/m² that passed our other checks, our DFT code's and VASP's sizes differed by over a quarter at 17 of 48 sites of Ni and 12 of 44 of Ir, against 4% of all others."], "caution": "Some of these results are doubtful; see the notes after them.", "values": {"sites": {"Sc": {"Vzz_1e21_V_per_m2": 3.24, "asymmetry": 0.24, "Vzz_axis": "at right angles to c", "isotope": "45Sc", "quadrupole_coupling_size_MHz": 17.2, "highest_NQR_line_MHz": 3.67}, "Ni": {"Vzz_1e21_V_per_m2": 7.26, "asymmetry": 0.51, "isotope": "61Ni", "quadrupole_coupling_size_MHz": 28.4, "highest_NQR_line_MHz": 14.8}, "Sn": {"Vzz_1e21_V_per_m2": 13.6, "asymmetry": 0.0}}}, "structure": {"cell": {"a": 7.08, "c": 3.356}, "sites": [["Sc", "4g", 0.1693, 0.6693, 0], ["Ni", "4h", 0.3762, 0.8762, 0.5], ["Sn", "2b", 0, 0, 0.5]], "relaxed_in": "r²SCAN", "starting_structure": "a measured one from the Crystallography Open Database"}, "ground_state": {"method": "r²SCAN", "program": "our DFT code", "energy_above_hull_meV_per_atom": 12, "magnetic_order": "none"}, "notes_on_the_results": {"notes": ["At Ni and Sn, a coarser mesh of k-points may change the gradient by up to a quarter, or by 0.04 × 10²¹ V/m² where it is small.", "The remaining notes are on the crystal's structure and ground state.", "Learned potentials relaxed some other structures of this formula and put them higher, and DFT didn't calculate them, so one may still be lower."]}, "run_times": {"this_property": ["Our DFT code, r²SCAN single point with electric field gradients (10 atoms, 2,176 k-points): 18 s on 16 vCPUs (AMD EPYC).", "Our DFT code, r²SCAN single point with electric field gradients (10 atoms, 1,100 k-points): 34 s on 4 vCPUs (AMD EPYC).", "Together these used 7.1 vCPU-minutes."]}}